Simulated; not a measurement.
{"formula": "Mg8Ga3Sn2", "space_group": "Cmmm", "property": "optical response and colour of a metal", "method": {"name": "r²SCAN", "program": "dft", "known_error": "In our tests on 21 metals, its reflectance near 633 nm missed the measured one by 4 percentage points in the median, but by 19 to 28 in copper, TiN and AuAl₂, and in an earlier test by 38 in VN."}, "notes": ["The spectrum is that of independent particles, without local fields or spin–orbit coupling. The free electrons' damping isn't calculated, but taken as 0.1 eV. The transitions between bands are smeared by 0.1 eV, and their lifetimes, which would smooth peaks and dips, are left out.", "A reflectance is a flat surface's at normal incidence, and the colour is that of its mirror reflection in daylight. They and ε are means over polarisations. The film is free-standing and has that mean ε, and the sunlight is AM1.5G. The sphere is far smaller than the wavelength, and a value for a range is a mean over photon energy.", "The lowest plasmon is taken as the first energy at which ε₁ rises through zero with an ε₂ under 2, or under 5 if that zero is sharp. The strongest peak of energy loss can lie far higher. Over 8 eV ε₁ often grazes zero, so the plasmon can be many eV wide, and another zero could have counted. Its energy hasn't been tested against measurement."], "values": {"unscreened_plasma_energy_of_free_electrons_eV": 3.08, "least_unscreened_plasma_energy_over_polarisations_eV": 2.52, "polarisation_of_plasmon_and_onset": "along c", "lowest_plasmon_eV": 12.36, "interband_onset_eV": null, "reflectance_percent": {"450 nm": 65, "550 nm": 62, "633 nm": 61, "650 nm": 61}, "permittivity_at_633_nm": {"ε1": 1.3, "ε2": 33}, "interband_ε2": {"0.5 eV": 38, "0.75 eV": 14, "1 eV": 23, "1.25 eV": 33, "1.5 eV": 35, "2 eV": 32, "3 eV": 20, "5 eV": 2.9}, "colour_CIELAB": {"L*": 83, "a*": 0, "b*": -3, "C*": 3}, "sunlight_absorbed_by_an_opaque_piece_percent": 39, "daylight_through_a_10_nm_film_percent": 13, "width_of_hyperbolic_range_eV": 0.0, "absorption_of_a_small_sphere_in_water_um2_per_um3": {"400 to 700 nm": 9.1, "700 to 1350 nm": 3.2}, "mean_interband_ε2_from_800_to_2500_nm": 26}, "structure": {"cell": {"a": 9.387, "b": 13.598, "c": 4.677}, "sites": [["Mg", "4i", 0, 0.1176, 0], ["Mg", "4i", 0, 0.3748, 0], ["Mg", "8q", 0.2471, 0.1214, 0.5], ["Ga", "2c", 0.5, 0, 0.5], ["Ga", "4g", 0.2501, 0, 0], ["Sn", "4j", 0, 0.2473, 0.5]], "relaxed_in": "r²SCAN", "starting_structure": "a calculated one from the Alexandria database"}, "ground_state": {"method": "r²SCAN", "program": "dft", "energy_above_hull_meV_per_atom": 68, "magnetic_order": "none"}, "notes_on_the_results": {"notes": ["The free electrons' plasma energy is 3.08 eV (3.2 along a, 2.5 along b and 3.5 along c). The plasmon is given for light polarised along c, where the crystal conducts best. That polarisation's ε₁ first rises through zero at 0.83 eV, but with an ε₂ of 19 that is too damped to count as a plasmon. The lowest zero that is sharp, or has little loss, is the plasmon at 12.36 eV.", "Up to 8 eV, the mean ε₂ of the transitions between bands has a local peak of 38 at 1.7 eV. For light polarised along c, the ε₂ of the transitions between bands is already over 1 at 0.3 eV, the lowest energy that is looked at, so no onset is given. A clear window, in which it stays under 1 just above the plasmon, is looked for only where the plasmon lies under 5 eV.", "At 633 nm, by axis, ε is −0.72 + 32i along a, 3.9 + 41i along b and 0.69 + 27i along c. Depending on the polarisation, it reflects 61% along a, 63% along b and 58% along c, a contrast of 5 points.", "The absorption of a small sphere of it in water has no strong, clear peak between 0.5 and 5 eV, but rises to 96 μm² per μm³ by 5 eV. The sphere's plasmon needs ε₁ near −3.5 and a small ε₂.", "From 1.87 eV to 2.25 eV, ε₁ is negative for one polarisation and positive for another, and that is the widest of several such stretches. But to count as hyperbolic it has to be larger in size than ε₂ in both, and no such range is 0.05 eV wide. Within that stretch it comes nearest at 2.13 eV, where ε is −1.8 + 31i along a, 0.51 + 39i along b and 1.5 + 27i along c."]}, "run_times": {"this_property": ["r²SCAN single point with independent-particle optics (13 atoms, 224 k-points, 112-point k-mesh for the optics, 158 bands, k·p interpolation between the k-points): 1.9 min on 4 vCPUs (AMD EPYC)."]}}